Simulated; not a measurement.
{"formula": "Y5Ir2Au", "space_group": "I4/mcm", "property": "relaxed structure and formation energy", "method": {"name": "r²SCAN", "program": "dft", "known_error": "On alloys and other crystals with few anions or none in our tests, it missed measured formation enthalpies by 0.05 eV per atom and volumes by 1.5% on average. Its competing phases and elements may have used any of our builds. Put on one zero, their energies agreed within 0.13 meV per atom in nine of ten, but about one magnetic run in fifty ended in another state."}, "notes": ["A learned potential took the relaxation's first steps, and DFT finished it. No distortion of lower symmetry was looked for, except any that an order of spins or orbitals brings, so the crystal may be unstable against one.", "The values with spin–orbit coupling rest on a further run, with no atom moved. All the others leave it out.", "The hull is built from a list of measured and predicted phases of these elements, in the same method. Most of those were relaxed by a learned potential and then loosely by DFT, which in a few left the potential's cell as it was.", "In our tests the cohesive energies of 22 transition metals missed by 0.4 eV per atom on average, and a compound carries its elements' errors in proportion.", "The states at the Fermi level are averaged over about 0.1 eV.", "A label such as Y1 counts that element's sites, in the structure's order.", "The formation energy is relative to hcp Y (ferromagnetic in r²SCAN, unlike the real metal; the moments lower that metal by about 40 meV per Y atom), fcc Ir and fcc Au.", "Our list of phases has no other structure of this formula, so none was compared."], "structure": {"cell": {"a": 7.612, "c": 13.506}, "sites": [["Y", "4c", 0, 0, 0], ["Y", "16l", 0.1644, 0.6644, 0.1379], ["Ir", "8h", 0.3637, 0.8637, 0], ["Au", "4a", 0, 0, 0.25]], "relaxed_in": "r²SCAN", "before_relaxation": {"source": "a calculated one from the Alexandria database", "space_group": "I4/mcm", "cell": {"a": 7.66, "c": 13.498}, "sites": [["Y", "4c", 0, 0, 0], ["Y", "16l", 0.1633, 0.6633, 0.138], ["Ir", "8h", 0.3631, 0.8631, 0], ["Au", "4a", 0, 0, 0.25]]}}, "values": {"formation_energy_eV_per_atom": -0.812, "energy_above_hull_meV_per_atom": 2, "cohesive_energy_eV_per_atom": 5.6, "band_gap_eV": 0.0, "states_at_fermi_level_per_eV_per_atom": 0.61, "unenhanced_sommerfeld_coefficient_mJ_per_K2_per_mol_of_atoms": 1.44, "density_g_per_cm3": 8.71, "volume_Å3_per_atom": 24.46, "magnetic_order": "none", "formation_energy_with_spin_orbit_eV_per_atom": -0.812, "band_gap_with_spin_orbit_eV": 0.0, "states_at_fermi_level_with_spin_orbit_per_eV_per_atom": 0.68, "dimensions_of_bonding": 3, "is_polar": false, "nearest_neighbours_Å": {"Y–Ir": 2.84, "Y–Au": 3.22}, "neighbours": {"Y1": "4 Ir at 2.96 Å, 2 Au at 3.38 Å and 8 Y at 3.40 Å", "Y2": "3 Ir (1 at 2.84 and 2 at 2.96 Å), 2 Au at 3.22 Å and 4 Y (2 at 3.40 and 2 at 3.54 Å)", "Ir": "8 Y (2 at 2.84 and 6 at 2.96 Å) and 1 Ir at 2.93 Å", "Au": "10 Y (8 at 3.22 and 2 at 3.38 Å)"}, "lowest_mixture_of_other_formulas": [{"formula": "Y7Ir3", "space_group": "Pnma", "share_of_atoms": 0.417, "formation_energy_eV_per_atom": -0.713, "structure_is_by_analogy": true}, {"formula": "Y5Ir3", "space_group": "P4/ncc", "share_of_atoms": 0.333, "formation_energy_eV_per_atom": -0.832, "structure_is_from": "the Materials Project"}, {"formula": "YAu", "space_group": "Cmcm", "share_of_atoms": 0.25, "formation_energy_eV_per_atom": -0.957, "structure_is_from": "the Materials Project"}], "energy_above_that_mixture_meV_per_atom": 2}, "notes_on_the_results": {"notes": ["The relaxed crystal is itself among the listed phases, one from Alexandria.", "No lower state came from starting with parallel or opposed spins. The relaxation ended with a net 0.45 μB in its cell of 16 atoms, which counts as only a trace, so the final run had no spin."]}, "run_times": {"relaxation_and_ground_state": ["The learned potential PET-MAD, first guess at the structure, which DFT may not use (16 atoms): 9 s on 4 vCPUs (Intel Xeon).", "r²SCAN single point, 3 runs (16 atoms): from 17 s (5×5×5 k-mesh, light settings) to 31 s (245 k-points) on 4 vCPUs (AMD EPYC), summing to 70 s.", "r²SCAN single point, 8 runs (16 atoms, 5×5×5 k-mesh, spin-polarised, light settings): 12 to 23 s each on 16 vCPUs (AMD EPYC), summing to 2.5 min.", "r²SCAN relaxation, 2 runs (16 atoms, 5×5×5 k-mesh, spin-polarised, 6 steps): 49 to 51 s each on 16 vCPUs (AMD EPYC).", "r²SCAN single point with band energies (16 atoms, 5×5×5 k-mesh, bands at 70 k-points): 15 s on 16 vCPUs (AMD EPYC).", "r²SCAN single point with density of states (16 atoms, 75 k-points, 600-point k-mesh for the density of states): 12 s on 16 vCPUs (AMD EPYC).", "r²SCAN+SOC single point with density of states (16 atoms, 75 k-points, 600-point k-mesh for the density of states): 71 s on 16 vCPUs (AMD EPYC).", "Together these used 97 vCPU-minutes."]}}